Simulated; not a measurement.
{"material": "amorphous Sn₆₁Al₂₃Ge₁₆ oxide", "family": "amorphous oxide semiconductors", "design": {"base": "Sn", "second": "Ge", "second_percent": 16, "third": "Al", "third_percent": 23, "fourth": null, "fourth_percent": 0}, "nominal_atomic_percent": {"Al": 7.97, "Ge": 5.55, "O": 65.34, "Sn": 21.14}, "method": "One cell of this glass, which learned potentials quenched from the melt and DFT then relaxed. One cell's values scatter about the glass's. Springs kept the hot anions from pairing. So fast a quench leaves more disorder than a real glass has, and the composition may really crystallise or unmix. VASP then calculated the cells in r²SCAN+rVV10 at one k-point, without spin. A cell counts as relaxed if no force is over 0.15 eV/Å. A learned potential proposes how the ions follow a strain or a field, and directions in which it slides are pinned. That can leave one cell's modulus a fifth too high. The moduli are Voigt's averages, an upper bound. Neighbours are counted within 1.32 times the cation's usual distance to its three nearest anions, and their means are over the cations. The mean bond length averages each kind of bond's median. The formation energy is from the elements' crystals and molecules, whose runs had their own cutoff and k-meshes, with no correction. The electrons' responses are plain r²SCAN's. The spectrum is of independent electrons on a finer mesh, with the empty bands raised by HSE06's shift. Tauc's line is fitted where α is 30,000 to 200,000 per cm, and no gap is given where it ends well below the cells' lowest transitions. The index is at 633 nm, from ε∞ in a finite field, with that spectrum's dispersion.", "check_against_measurements": {"summary": "Against measurements on dense films and bulk glasses of oxides and oxynitrides, this method's mean error, and its root-mean-square error in a change, were: density 1% low and 5% (45 cases); Young's modulus 18% low and 21% (29 cases); index 1% high and 3% (34 cases); dielectric constant κ 3% low and 37% (76 cases); Tauc gap 13% low and 23% (31 cases, and 1 with no value). Over amorphous materials of all sorts, they were 1% high and 2% for 50 bond lengths, and 1% high and 13% for 53 coordination numbers. No formation energy or thermal conductivity was compared.", "properties": {"density": {"bar": "met", "least_change_taken_as_resolved": "12%"}, "Young's modulus": {"bar": "missed, with an error in a change of 21% (23% among films), against a bar of 11% and 64% for predicting no change", "least_change_taken_as_resolved": "26%"}, "refractive index": {"bar": "missed, with an error in a change of 4.1% among films, against a bar of 3.5% and 19% for predicting no change", "least_change_taken_as_resolved": "7%"}, "dielectric constant κ": {"bar": "missed, with an error in a change of 37% (45% among films), against a bar of 15% and 90% for predicting no change", "least_change_taken_as_resolved": "57%"}, "mean bond length": {"bar": "missed, with an error in a change of 2.7% among films, against a bar of 2% and 22% for predicting no change", "least_change_taken_as_resolved": "4%"}, "mean coordination number": {"bar": "missed, with an error in a change of 13% (15% among films), against a bar of 10% and 69% for predicting no change", "least_change_taken_as_resolved": "17%"}}}, "atoms_in_the_cell": {"Al": 8, "Ge": 6, "O": 66, "Sn": 21}, "density_g_per_cm3": 5.9, "youngs_modulus_gpa": 131.223, "mean_coordination": 5.657, "mean_bond_length_angstrom": 1.988, "formation_energy_ev_per_atom": -2.038, "static_dielectric_constant": 14.344, "refractive_index": 1.993, "tauc_gap_ev": 2.765, "bulk_modulus_gpa": 120.487, "shear_modulus_gpa": 49.763, "electronic_dielectric_constant": 3.813, "hse06_gap_between_levels_at_gamma_ev": 2.565, "failures": [], "structure_from_the_learned_potential": {"cubic_cell_side_angstrom": 10.585, "positions_angstrom": {"Al": [[0.589, 2.945, 4.004], [4.238, 0.307, 2.631], [1.302, 1.666, 1.742], [5.831, 5.645, 7.555], [8.409, 7.273, 3.568], [6.136, 2.277, 3.503], [4.215, 8.2, 9.434], [3.634, 3.563, 2.849]], "Ge": [[0.29, 6.745, 5.631], [7.494, 0.958, 0.987], [5.513, 7.807, 1.862], [10.395, 4.14, 1.358], [4.828, 0.528, 9.815], [1.874, 9.926, 0.251]], "O": [[0.796, 9.115, 2.987], [8.481, 1.971, 10.312], [0.825, 5.57, 1.053], [0.503, 2.775, 0.566], [3.753, 4.213, 1.224], [5.2, 3.954, 7.9], [3.71, 1.893, 9.704], [9.649, 7.183, 10.137], [8.336, 10.559, 2.163], [6.448, 8.975, 0.973], [2.669, 0.515, 1.502], [7.905, 5.503, 3.493], [3.46, 9.84, 10.051], [1.232, 5.277, 6.14], [0.982, 10.078, 9.109], [9.883, 4.691, 8.712], [4.43, 2.042, 2.975], [4.247, 7.794, 4.787], [3.201, 5.447, 9.648], [6.98, 0.537, 6.405], [4.357, 7.436, 0.392], [6.123, 1.234, 8.696], [4.186, 2.252, 6.071], [1.657, 8.008, 5.485], [7.755, 8.063, 8.664], [4.237, 9.087, 2.43], [0.352, 0.261, 0.747], [9.061, 10.413, 7.818], [2.341, 3.557, 7.907], [7.927, 2.89, 7.474], [5.909, 0.414, 3.679], [5.686, 0.791, 0.794], [9.251, 5.884, 6.244], [9.845, 3.203, 5.606], [7.409, 5.45, 8.459], [6.861, 2.877, 5.082], [8.76, 8.814, 4.529], [5.393, 9.535, 9.003], [8.178, 10.168, 10.215], [8.72, 0.75, 4.702], [6.622, 7.866, 3.559], [9.048, 7.885, 1.999], [6.222, 8.776, 6.37], [5.234, 7.143, 8.304], [6.58, 5.556, 5.848], [10.066, 3.967, 3.073], [0.769, 0.16, 6.175], [6.836, 6.504, 1.091], [4.255, 5.861, 6.425], [8.782, 4.522, 0.644], [1.944, 3.047, 2.788], [2.178, 6.859, 2.73], [1.692, 2.731, 5.452], [1.618, 8.199, 0.529], [2.853, 7.964, 8.184], [7.289, 2.458, 2.125], [5.697, 4.156, 3.178], [10.539, 7.697, 7.22], [3.544, 4.609, 4.312], [3.078, 10.536, 4.075], [3.297, 9.992, 6.8], [10.218, 6.757, 3.977], [0.374, 1.313, 3.276], [4.66, 6.401, 2.549], [6.252, 3.86, 10.458], [10.384, 2.004, 8.078]], "Sn": [[9.218, 1.327, 6.497], [0.365, 7.372, 1.903], [9.124, 6.612, 8.277], [6.026, 2.274, 6.944], [2.623, 0.949, 5.701], [9.898, 0.612, 9.592], [8.048, 3.751, 9.37], [9.821, 10.287, 3.419], [2.688, 8.554, 3.728], [0.454, 3.787, 7.384], [7.001, 4.592, 1.704], [6.949, 9.719, 4.711], [5.164, 5.912, 4.393], [3.159, 4.177, 6.221], [8.193, 4.456, 5.194], [1.405, 9.159, 7.354], [2.998, 6.084, 0.97], [4.3, 8.075, 6.729], [7.099, 9.849, 8.051], [4.231, 3.779, 9.803], [7.999, 8.072, 0.2]]}}, "structure_relaxed_by_dft": {"cubic_cell_side_angstrom": 10.574, "positions_angstrom": {"Al": [[0.613, 2.969, 4.023], [4.258, 0.315, 2.58], [1.303, 1.671, 1.767], [5.848, 5.641, 7.542], [8.389, 7.25, 3.567], [6.137, 2.26, 3.499], [4.2, 8.185, 9.419], [3.657, 3.574, 2.845]], "Ge": [[0.29, 6.743, 5.629], [7.472, 0.942, 0.989], [5.47, 7.785, 1.82], [10.357, 4.138, 1.366], [4.817, 0.53, 9.783], [1.87, 9.926, 0.258]], "O": [[0.768, 9.125, 3.008], [8.476, 1.978, 10.306], [0.796, 5.573, 1.073], [0.512, 2.78, 0.582], [3.744, 4.195, 1.2], [5.222, 3.947, 7.871], [3.693, 1.888, 9.641], [9.638, 7.174, 10.126], [8.336, 10.563, 2.185], [6.426, 8.968, 0.966], [2.677, 0.535, 1.5], [7.892, 5.486, 3.479], [3.447, 9.826, 10.03], [1.267, 5.294, 6.151], [0.947, 10.055, 9.097], [9.884, 4.7, 8.726], [4.424, 2.039, 3.001], [4.224, 7.796, 4.777], [3.111, 5.443, 9.64], [6.715, 0.425, 6.342], [4.307, 7.419, 0.385], [6.16, 1.244, 8.706], [4.217, 2.26, 6.067], [1.641, 8.024, 5.481], [7.764, 8.083, 8.641], [4.217, 9.077, 2.41], [0.355, 0.28, 0.76], [8.995, 10.487, 7.815], [2.415, 3.583, 7.913], [7.976, 2.856, 7.444], [5.92, 0.383, 3.612], [5.642, 0.778, 0.803], [9.253, 5.87, 6.241], [9.911, 3.227, 5.609], [7.416, 5.448, 8.444], [6.875, 2.861, 5.059], [8.698, 8.806, 4.52], [5.362, 9.527, 8.943], [8.179, 10.158, 10.239], [8.71, 0.76, 4.793], [6.58, 7.79, 3.563], [9.012, 7.857, 1.996], [6.247, 8.598, 6.352], [5.22, 7.106, 8.332], [6.595, 5.512, 5.837], [10.04, 3.953, 3.092], [0.766, 0.192, 6.169], [6.8, 6.493, 1.054], [4.28, 5.87, 6.418], [8.749, 4.51, 0.638], [1.955, 3.064, 2.8], [2.157, 6.857, 2.742], [1.732, 2.732, 5.462], [1.584, 8.204, 0.544], [2.84, 7.944, 8.172], [7.266, 2.448, 2.105], [5.684, 4.148, 3.16], [10.515, 7.707, 7.215], [3.567, 4.627, 4.304], [3.09, 10.532, 4.059], [3.283, 9.984, 6.793], [10.193, 6.754, 3.975], [0.384, 1.323, 3.312], [4.624, 6.379, 2.53], [6.218, 3.851, 10.413], [10.484, 2.027, 8.125]], "Sn": [[9.462, 1.325, 6.488], [0.349, 7.38, 1.927], [9.115, 6.613, 8.271], [6.071, 2.252, 6.924], [2.673, 0.961, 5.681], [9.877, 0.627, 9.606], [8.025, 3.734, 9.341], [9.785, 10.301, 3.464], [2.678, 8.56, 3.717], [0.519, 3.838, 7.441], [6.957, 4.578, 1.665], [6.857, 9.644, 4.708], [5.208, 5.94, 4.363], [3.206, 4.174, 6.2], [8.219, 4.427, 5.171], [1.408, 9.148, 7.352], [2.959, 6.061, 0.98], [4.294, 8.03, 6.729], [7.067, 9.835, 7.993], [4.176, 3.787, 9.743], [7.985, 8.07, 0.196]]}}, "run_times": ["melt and quench on the learned potential PET-MAD-S 1.6 (with VASP's single points, to correct its pressure), 6 runs (98 to 101 atoms): 2,113 to 5,078 s each on 16 vCPUs (AMD EPYC, Intel Xeon).", "r²SCAN+rVV10 relaxation in VASP, 6 runs (98 to 101 atoms): 427 to 757 s each on 16 vCPUs (AMD EPYC, Intel Xeon).", "r²SCAN response to a field in VASP, 4 runs (98 to 101 atoms): 1,243 to 2,356 s each on 16 vCPUs (AMD EPYC).", "r²SCAN+rVV10 force constants in VASP, 4 runs (98 to 101 atoms): 852 to 1,578 s each on 16 vCPUs (AMD EPYC, Intel Xeon).", "r²SCAN+rVV10 elastic constants in VASP, 5 runs (98 to 101 atoms): 1,865 to 3,131 s each on 16 vCPUs (AMD EPYC, Intel Xeon).", "HSE06 levels in VASP, 4 runs (98 to 101 atoms): 223 to 267 s each on 16 vCPUs (AMD EPYC).", "r²SCAN optical spectrum in VASP, 4 runs (98 to 101 atoms): 931 to 2,336 s each on 16 vCPUs (AMD EPYC, Intel Xeon).", "r²SCAN+rVV10 elastic constants in VASP, with no result: 2,192 s on 16 vCPUs (AMD EPYC)."]}